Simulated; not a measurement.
{"material": "amorphous LaAlO₃", "defect": "Co in place of Al", "method": "These results are calculated by density functional theory, in the hybrid HSE06 unless a key names another functional. The film is modelled by 6 periodic cells, with no surface, which were chosen from 8 for a low energy and a wide gap. First the learned potential PET-MAD-S 1.6 quenched them from the melt at about 60 K/ps, with springs to keep hot anions from pairing. r²SCAN then aged each by keeping whichever of over 100 local disturbances lowered it, and r²SCAN+rVV10 relaxed it to zero stress. Plain r²SCAN then relaxed its atoms once more. Each site is a random Al atom of a cell. The film only relaxes about the defect, and isn't melted or annealed with it, so an impurity that was there during growth may be bonded otherwise. Our plane-wave PAW DFT code relaxed each charge at fixed volume and spin, first in r²SCAN (500 eV) from distorted starts and from the neighbouring charges' structures, and then in HSE06 (450 eV) from the best of those, at the k-point (¼, ¼, ¼), with Γ too for the band edges. Spin–orbit coupling and zero-point motion are left out. Charged cells have Kumagai and Oba's correction, and vertical levels that of Gake et al., both in our own code, with the film's dielectric constants from perturbation theory in r²SCAN, at Γ in one to three of its cells.", "known_error": "In our tests, mostly on vacancies, H and main-group guests in oxides and nitrides, a site's thermodynamic level in HSE06 moved by 0.05 eV in VASP at the same structures (root mean square), by 0.2 in a cell four times as large, and by 0.2 with 60% more starts, which moved a mean of six sites by 0.1. Most hardly moved, and a few by 1 eV or more. Those starts moved HSE06's vertical levels by 0.4 eV, and formation energies in both HSE06 and r²SCAN by 0.2, apart from two sites in Si₃N₄. Where we compared them, HSE06's gaps of such cells lay from about 1.5 eV under measured ones (SiO₂ and AlN) to about 1 over (Nb₂O₅), so whether a level near an edge is in a real film's gap isn't settled.", "check_against_measurements": "In HSE06, eleven vertical levels in amorphous oxides were 0.9 eV from measured absorption, photoemission and detrapping energies (root mean square), which misses our bar of 0.6, though an absorption also has the attraction that these leave out. The error in a change was 1.2 eV, against 2.1 for predicting none. HSE06's thermodynamic levels in two silicate glasses failed against redox potentials in melts: under 80% of pairs were in order, and changes were worse than predicting none. A melt compensates each charge and these cells don't, and the errors follow the defect's charge, by about 1 eV for each unit.", "definitions": "A level is the Fermi level at which two relaxed charges are equal in energy, whatever barrier lies between them. A vertical level keeps the atoms of its first charge, and has no attraction between electron and hole. Each method's edges are its own highest filled and lowest empty levels of the same cell with nothing added. They can be tail states, and they and the film's own traps can lie on the miscoordinated atoms that a fast quench leaves. U is the level at which a charge gains an electron less that at which it loses one. It is given only at sites where every carrier is on or beside the defect, and the spin on the Co changes in both steps with no bond between anions made or broken, so its mean needn't be the difference of the mean levels. A carrier counts as spread if under about half of it lies in a sphere of 15 atoms' volume. So small a cell can't hold a shallow, hydrogen-like state. A state with no unpaired electron is spin-restricted. Each method has its own state of each charge, which is the lowest that it found, except that one with a spread carrier has to be 0.7 eV lower to count, and one with a carrier trapped elsewhere 0.5 eV. Charges that weren't tried can be lower, as the film itself can trap further carriers. A bond is any contact within 0.45 Å of the covalent radii's sum that no third atom bridges at over 80°. Formation energies have the Fermi level at the method's own valence edge, and exchange atoms with fcc Co and fcc Al. They leave out what the glass itself gained, where undoing the defect shows a gain. If the Co held all the change, its formal valence would be the charge plus 3. An atom's spin or share is that in its Voronoi cell.", "charges_tried": ["+1", "0", "−1", "−2"], "site": "2 of 6", "place_angstrom": [5.04, 7.95, 3.65], "bonds_of_the_Al_that_was_there_in_r2scan": "O at 1.77, O at 1.77, O at 1.77, O at 1.81 Å", "the_host_cells_atoms_by_number_of_bonds_in_r2scan": {"Al": {"4": 21}, "La": {"6": 4, "7": 9, "8": 5, "9": 3}, "O": {"3": 17, "4": 43, "5": 3}}, "structure_before_relaxing_made_from_the_r2scan_host": {"lattice_angstrom": [[11.411, -0.065, 0.473], [-0.072, 11.292, -0.058], [0.481, -0.054, 11.593]], "positions_angstrom": {"Al1": [11.92, 5.52, 1.99], "Al2": [7.65, 8.76, 8.84], "Al3": [3.62, 9.73, 10.02], "Al4": [2.26, 4.85, 5.57], "Al5": [9.8, 1.09, 1.59], "Al6": [4.79, 3.87, 7.69], "Al7": [2.15, 7.43, 3.64], "Al8": [1.24, 0.4, 2.74], "Al9": [10.94, 6.61, 10.83], "Al10": [7.54, 11.59, 9.66], "Al11": [1.24, 2.41, 1.08], "Al12": [5.51, 10.56, 7.52], "Al13": [8.91, 5.59, 6.35], "Al14": [5.72, 2.47, 2.83], "Al15": [11.21, 4.38, 7.81], "Al16": [11.03, 9.11, 3.89], "Al17": [5.98, 10.92, 4.45], "Al18": [9.51, 6.64, 3.52], "Al19": [9.07, 0.08, 4.43], "Al20": [2.03, 7.95, 8.75], "La21": [8.03, 2.12, 7.08], "La22": [11.22, 7.58, 7.05], "La23": [10.89, 3.4, 4.6], "La24": [10.33, 2.48, 10.2], "La25": [11.61, 0.79, 6.89], "La26": [2.59, 9.81, 5.88], "La27": [4.68, 11.22, 0.88], "La28": [6.4, 4.93, 4.74], "La29": [2.49, 4.85, 9.91], "La30": [4.94, 7.1, 7.62], "La31": [2.52, 1.21, 9.29], "La32": [8.25, 9.52, 1.08], "La33": [7.91, 5.55, 9.33], "La34": [8.18, 4.66, 1.39], "La35": [7.71, 8.44, 5.52], "La36": [4.89, 7.22, 0.02], "La37": [5.85, 3.12, 10.69], "La38": [0.9, 8.65, 0.45], "La39": [3.65, 1.87, 5.25], "La40": [10.57, 10.08, 9.61], "La41": [3.56, 4.71, 2.23], "O42": [9.11, 0.75, 8.87], "O43": [8.82, 0.12, 2.7], "O44": [9.65, 6.81, 5.29], "O45": [10.56, 2.89, 7.22], "O46": [4.68, 3.48, 3.88], "O47": [9.83, 9.89, 4.88], "O48": [9.22, 5.48, -0.69], "O49": [0.68, 5.33, 6.11], "O50": [7.92, 3.22, 9.22], "O51": [4.08, 0.08, 10.56], "O52": [10.43, 5.29, 2.9], "O53": [11.34, 1.49, 2.53], "O54": [7.36, 6.26, 6.75], "O55": [5.52, 7.23, 5.2], "O56": [8.68, 4.12, 5.49], "O57": [3.75, 9.01, 11.64], "O58": [9.81, 11.26, 0.18], "O59": [1.78, 3.25, 4.93], "O60": [10.53, 8.25, 11.41], "O61": [6.6, 7.56, 9.55], "O62": [9.93, 1.41, 5.13], "O63": [9.84, 5.5, 7.81], "O64": [6.07, 9.25, 0.84], "O65": [1.69, 0.32, 4.42], "O66": [11.75, 6.11, 0.35], "O67": [5.41, 0.83, 3.42], "O68": [0.8, 8.3, 4.4], "O69": [10.1, 8.11, 2.78], "O70": [1.58, 6.9, 2.04], "O71": [3.97, 3.02, 9.0], "O72": [4.21, 9.69, 8.34], "O73": [3.37, 7.13, 9.54], "O74": [4.88, 10.88, 5.86], "O75": [2.4, 1.2, 1.7], "O76": [0.5, 7.11, 8.93], "O77": [2.4, 7.83, 7.04], "O78": [4.92, 2.62, 1.3], "O79": [9.18, 8.35, 8.1], "O80": [8.06, 9.93, 10.06], "O81": [2.54, 0.83, 6.97], "O82": [7.84, 6.34, 3.25], "O83": [6.92, 0.94, 11.19], "O84": [3.41, 8.65, 3.8], "O85": [6.45, 0.52, 8.38], "O86": [5.79, 3.03, 6.52], "O87": [11.96, 4.01, 9.31], "O88": [1.6, 2.62, 10.98], "O89": [6.64, 9.19, 7.42], "O90": [9.86, 2.6, 12.53], "O91": [7.56, -0.02, 5.32], "O92": [5.54, 5.1, 8.67], "O93": [6.94, 5.09, 11.51], "O94": [2.67, 5.9, 4.26], "O95": [6.22, 9.33, 3.75], "O96": [4.9, 6.7, 2.41], "O97": [0.39, 9.89, 7.0], "O98": [1.85, 9.47, 9.71], "O99": [3.58, 5.05, -0.03], "O100": [11.72, 0.84, 9.28], "O101": [1.25, 4.02, 1.84], "O102": [11.96, 10.05, 2.72], "O103": [3.56, 4.73, 6.75], "O104": [7.18, 3.36, 3.02], "Co105": [5.04, 7.95, 3.65]}}, "gap_in_hse06_ev": 5.29, "gap_in_r2scan_ev": 4.23, "levels": [{"charges": "+1/0", "above_valence_edge_in_hse06_ev": 0.94, "below_conduction_edge_in_hse06_ev": 4.35, "above_valence_edge_in_r2scan_ev": 0.9}, {"charges": "0/−1", "above_valence_edge_in_hse06_ev": 2.41, "below_conduction_edge_in_hse06_ev": 2.88, "above_valence_edge_in_r2scan_ev": 1.99}, {"charges": "−1/−2", "above_valence_edge_in_hse06_ev": 4.73, "below_conduction_edge_in_hse06_ev": 0.56, "above_valence_edge_in_r2scan_ev": 3.67}], "vertical_levels": [{"from_charge": "+1", "to_charge": "0", "above_valence_edge_in_hse06_ev": 2.65, "below_conduction_edge_in_hse06_ev": 2.64}, {"from_charge": "0", "to_charge": "−1", "above_valence_edge_in_hse06_ev": 3.64, "below_conduction_edge_in_hse06_ev": 1.66}, {"from_charge": "−1", "to_charge": "0", "above_valence_edge_in_hse06_ev": 1.15, "below_conduction_edge_in_hse06_ev": 4.15}, {"from_charge": "−2", "to_charge": "−1", "above_valence_edge_in_hse06_ev": 2.79, "below_conduction_edge_in_hse06_ev": 2.5}], "u_by_charge_in_hse06_ev": {"0": 1.47, "−1": 2.32}, "states_in_hse06": [{"charge": "+1", "unpaired_electrons": 3, "carriers": "on or beside the defect", "lowest_of_the_charges_tried_at_fermi_levels": "below 0.94 eV", "formation_energy_in_r2scan_ev": 4.55, "correction_included_in_hse06_ev": 0.16, "bonds_of_the_added_Co": "O at 1.78, O at 1.81, O at 1.85, O at 1.93, O at 2.06 Å", "atoms_with_most_spin": [{"atom": "Co105", "spin": 2.49}, {"atom": "O55", "spin": 0.18, "from_the_added_atom_angstrom": 1.8, "bonds": "Co at 1.78, La at 2.46, La at 2.48, La at 3.01 Å"}, {"atom": "O84", "spin": 0.17, "from_the_added_atom_angstrom": 2.1, "bonds": "Al at 1.76, Co at 2.06, La at 2.53 Å"}, {"atom": "O64", "spin": 0.17, "from_the_added_atom_angstrom": 1.8, "bonds": "Co at 1.81, La at 2.51, La at 2.58, La at 3.14 Å"}], "other_minima": [{"uncorrected_energy_over_this_in_hse06_ev": 0.07, "unpaired_electrons": 5}, {"uncorrected_energy_over_this_in_hse06_ev": 0.41, "unpaired_electrons": 1}], "unpaired_electrons_tried_in_either_method": [1, 3, 5], "starts": {"HSE06": 3, "r²SCAN": 12}, "largest_force_ev_per_angstrom": 0.017, "relaxed_positions_of_atoms_that_moved_over_0.15_angstrom": {"Al7": [2.32, 7.45, 3.56], "Al17": [6.08, 11.04, 4.53], "La26": [2.66, 9.79, 5.74], "La27": [4.49, 11.37, 0.97], "La28": [6.43, 5.01, 4.57], "La32": [8.4, 9.45, 1.23], "La36": [4.82, 7.02, -0.01], "La41": [3.46, 4.61, 2.28], "O42": [9.06, 0.68, 9.01], "O48": [9.16, 5.64, -0.69], "O55": [5.73, 7.37, 4.78], "O62": [10.07, 1.43, 5.07], "O64": [5.96, 8.65, 1.52], "O80": [7.94, 9.84, 10.22], "O82": [7.89, 6.31, 3.07], "O83": [6.78, 0.86, 11.28], "O84": [3.56, 8.7, 3.64], "O91": [7.65, 0.15, 5.4], "O95": [6.54, 9.53, 3.78], "O96": [4.84, 6.49, 2.41], "Co105": [5.45, 8.06, 3.16]}}, {"charge": "0", "unpaired_electrons": 4, "carriers": "on or beside the defect", "lowest_of_the_charges_tried_at_fermi_levels": "above 0.94 eV and below 2.41 eV", "formation_energy_in_r2scan_ev": 5.45, "bonds_of_the_added_Co": "O at 1.81, O at 1.85, O at 1.91, O at 1.93 Å", "atoms_with_most_spin": [{"atom": "Co105", "spin": 3.15}, {"atom": "O96", "spin": 0.26, "from_the_added_atom_angstrom": 1.8, "bonds": "Co at 1.81, La at 2.38, La at 2.41 Å"}, {"atom": "O55", "spin": 0.24, "from_the_added_atom_angstrom": 1.8, "bonds": "Co at 1.85, La at 2.49, La at 2.50, La at 2.54 Å"}, {"atom": "O84", "spin": 0.15, "from_the_added_atom_angstrom": 1.9, "bonds": "Al at 1.76, Co at 1.91, La at 2.47 Å"}], "other_minima": [{"uncorrected_energy_over_this_in_hse06_ev": 0.33, "unpaired_electrons": 4}, {"uncorrected_energy_over_this_in_hse06_ev": 0.54, "unpaired_electrons": 2}], "unpaired_electrons_tried_in_either_method": [0, 2, 4], "starts": {"HSE06": 3, "r²SCAN": 17}, "largest_force_ev_per_angstrom": 0.029, "relaxed_positions_of_atoms_that_moved_over_0.15_angstrom": {"O48": [9.16, 5.65, -0.64], "O91": [7.58, 0.14, 5.34], "O95": [6.36, 9.39, 3.81]}}, {"charge": "−1", "unpaired_electrons": 3, "carriers": "on or beside the defect", "lowest_of_the_charges_tried_at_fermi_levels": "above 2.41 eV and below 4.73 eV", "formation_energy_in_r2scan_ev": 7.45, "correction_included_in_hse06_ev": 0.03, "bonds_of_the_added_Co": "O at 1.95, O at 1.98, O at 1.98, O at 2.05 Å", "atoms_with_most_spin": [{"atom": "Co105", "spin": 2.72}], "other_minima": [{"uncorrected_energy_over_this_in_hse06_ev": 0.25, "unpaired_electrons": 3}], "unpaired_electrons_tried_in_either_method": [1, 3], "starts": {"HSE06": 2, "r²SCAN": 14}, "largest_force_ev_per_angstrom": 0.024, "relaxed_positions_of_atoms_that_moved_over_0.15_angstrom": {"O48": [9.13, 5.72, -0.61], "O60": [10.64, 8.38, 11.47], "O91": [7.59, 0.28, 5.35], "O95": [6.51, 9.48, 3.78], "O96": [4.87, 6.53, 2.25], "Co105": [5.13, 7.99, 3.53]}}, {"charge": "−2", "unpaired_electrons": 2, "carriers": "on or beside the defect", "lowest_of_the_charges_tried_at_fermi_levels": "above 4.73 eV", "formation_energy_in_r2scan_ev": 11.11, "correction_included_in_hse06_ev": 0.14, "bonds_of_the_added_Co": "O at 1.95, O at 1.98, O at 2.03 Å", "atoms_with_most_spin": [{"atom": "Co105", "spin": 1.99}], "other_minima": [{"uncorrected_energy_over_this_in_hse06_ev": 0.26, "unpaired_electrons": 4, "carriers": "some trapped elsewhere in the film"}, {"uncorrected_energy_over_this_in_hse06_ev": 0.32, "unpaired_electrons": 2}], "unpaired_electrons_tried_in_either_method": [0, 2, 4], "starts": {"HSE06": 3, "r²SCAN": 16}, "largest_force_ev_per_angstrom": 0.014, "relaxed_positions_of_atoms_that_moved_over_0.15_angstrom": {"Al3": [3.71, 9.71, 10.19], "Al5": [9.6, 1.22, 1.49], "Al7": [3.08, 7.03, 2.97], "Al8": [1.04, 0.6, 3.01], "Al9": [10.96, 6.85, 10.84], "Al11": [1.0, 2.41, 0.96], "Al13": [8.79, 5.42, 6.05], "Al14": [5.88, 2.71, 2.94], "Al15": [11.12, 4.24, 7.62], "Al16": [11.16, 9.14, 3.98], "Al17": [6.4, 11.25, 4.61], "Al19": [9.35, 0.11, 4.4], "La21": [7.92, 2.22, 7.2], "La25": [11.88, 0.55, 6.91], "La26": [2.99, 9.38, 5.26], "La27": [4.8, 11.34, 1.08], "La28": [5.85, 5.71, 4.19], "La29": [2.31, 4.72, 9.82], "La31": [2.59, 1.08, 9.32], "La32": [8.35, 9.55, 1.39], "La34": [8.22, 4.84, 1.26], "La36": [4.64, 6.78, -0.17], "La38": [1.02, 8.72, 0.63], "La39": [3.8, 1.82, 5.3], "La41": [3.29, 4.06, 2.17], "O43": [8.78, 0.31, 2.75], "O45": [10.7, 2.66, 6.99], "O47": [9.73, 9.77, 4.79], "O48": [9.09, 5.9, -0.71], "O51": [3.97, 0.04, 10.88], "O52": [10.32, 5.36, 2.8], "O53": [11.14, 1.54, 2.27], "O54": [7.2, 6.07, 6.29], "O55": [5.22, 7.75, 5.39], "O56": [8.92, 3.89, 5.29], "O57": [3.85, 8.76, 11.64], "O58": [9.53, 11.35, 0.14], "O59": [1.96, 3.34, 4.63], "O60": [10.69, 8.44, 11.55], "O61": [6.46, 7.5, 9.53], "O62": [10.91, 0.97, 4.65], "O63": [9.69, 5.27, 7.55], "O64": [6.17, 9.48, 1.21], "O65": [2.08, 0.22, 4.44], "O67": [5.71, 1.08, 3.58], "O68": [0.87, 8.51, 4.61], "O69": [10.42, 8.09, 2.76], "O70": [1.68, 6.74, 1.96], "O72": [4.35, 9.73, 8.55], "O73": [3.28, 6.93, 9.49], "O74": [5.17, 10.99, 5.9], "O75": [2.21, 1.58, 1.97], "O77": [2.46, 7.98, 7.08], "O78": [5.02, 2.58, 1.41], "O79": [9.04, 8.01, 8.27], "O81": [2.66, 0.95, 7.06], "O82": [7.84, 6.79, 3.03], "O84": [3.41, 8.71, 3.13], "O86": [5.66, 2.78, 6.7], "O87": [11.74, 4.03, 9.21], "O88": [1.5, 2.57, 10.86], "O90": [9.66, 2.72, 12.39], "O91": [7.98, 0.55, 5.42], "O94": [3.01, 5.95, 4.32], "O95": [6.93, 9.76, 3.87], "O96": [4.49, 6.25, 2.19], "O97": [0.01, 9.81, 7.14], "O98": [1.96, 9.44, 9.83], "O99": [3.49, 4.71, -0.1], "O101": [0.97, 4.02, 1.69], "O102": [11.96, 10.22, 2.81], "O104": [7.11, 3.89, 2.95], "Co105": [5.34, 8.97, 2.99]}}]}